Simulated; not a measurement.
{"formula": "CaIn2P2", "space_group": "P6_3/mmc", "property": "point defect", "of": {"defect": "Se on P's site"}, "method": {"name": "HSE06 supercell at one k-point, with the atoms held where r²SCAN left them after a search in PBEsol, and corrected for its size", "program": "VASP 6.6.1, with our DFT code for the band gap and the permittivities, and pydefect 0.10.1 for the correction", "known_error": "Twenty donors' levels were 0.13 eV from measured ones on average, but the eight deeper than 0.1 eV were 0.3 off and the worst 1.2."}, "notes": ["Charges from +1 to −1 were calculated, in a supercell of 70 atoms whose images lie 10.7 Å apart. There, at one mean-value k-point, away from Γ, VASP relaxed twelve defect structures with PBEsol, and then, with r²SCAN, the best at each charge that the defect held. A relaxation stops, often at its first step in the second functional, once it is predicted to gain under 4 meV more in the first or 8 meV in the second, and that gain is counted. One that runs out of steps may have up to 50 meV left. The size correction (after Kumagai and Oba) uses a static permittivity of 15.9 to 19.5 by axis.", "Only the nearest neighbours are listed, so longer bonds may be left out."], "caution": "Some of these results are doubtful; see the notes after them.", "structure": {"cell": {"a": 4.048, "c": 17.479}, "sites": [["Ca", "2a", 0, 0, 0], ["In", "4f", "1/3", "2/3", 0.1701], ["P", "4f", "1/3", "2/3", 0.6027]], "relaxed_in": "r²SCAN", "starting_structure": "a measured one from the Crystallography Open Database"}, "values": {"host_band_gap_eV": 1.12, "stable_charges": null, "transition_levels": [{"charges": "+1/-1", "above_valence_band_eV": null, "below_conduction_band_eV": null}]}, "ground_state": {"method": "r²SCAN", "program": "our DFT code", "energy_above_hull_meV_per_atom": 0, "magnetic_order": "none"}, "notes_on_the_results": {"notes": ["VASP then ran HSE06 on two of the defect's structures and on the perfect cell, with the atoms held. Those are the states that were stable in r²SCAN or might become so, and the hybrid hasn't tested any other charge. The valence-band top is the perfect cell's highest level, moved by r²SCAN's step from its k-point to the true top, and the gap of 1.1 eV is HSE06's by our DFT code.", "As the Fermi level rises through the gap, the defect's charge seems to go from +1 to −1. (+1/−1) isn't settled: at a charge of 0, the search for a trapped electron found only one that has at most a quarter of its orbital on any one atom, and whose depth this method can't give. Whatever that state's energy, the charges +1 and −1 cross 1.08 eV above the valence-band top and 0.04 eV below the conduction-band bottom, so the donor level is at least that deep. The charge of −1 may not be stable at all, since the state at a charge of 0 may lie lower.", "Counting from the valence-band top, the study from r²SCAN's energies, in the same gap, has (+1/−1) unsettled at 1.02 eV. Not all of that study's levels are settled.", "At a charge of +1, it has 3 In at 2.79 Å and 3 Ca at 3.05 Å, where P had 3 In at 2.62 Å and 3 Ca at 2.95 Å. At a charge of −1, it has 2 In at 2.72 Å and 3 Ca at 2.96 Å, where P had 3 In at 2.62 Å and 3 Ca at 2.95 Å (of which 1 In is now 4.03 Å away), and one In atom has moved 1.5 Å away from the defect's site.", "The remaining notes are on the crystal's structure and ground state.", "At its size, the gap in r²SCAN is typically 20 to 40% too narrow, by our tests, and can be under half the real one."]}, "run_times": {"this_property": ["Our DFT code, r²SCAN single point (10 atoms, 72 k-points): 11 s on 4 vCPUs (Intel Xeon Platinum 8488C).", "Our DFT code, HSE06 single point with band energies (10 atoms, 98 k-points, bands at 3 k-points): 84 s on 16 vCPUs (AMD EPYC).", "Our DFT code, r²SCAN single point with band energies (10 atoms, 98 k-points, bands at 4 k-points): 9 s on 4 vCPUs (AMD EPYC).", "Our DFT code, r²SCAN DFPT Γ-point phonons, permittivity and Born charges with their ground state (10 atoms, 128 k-points, further k-points of its own for the field's response): 95 s on 16 vCPUs (Intel Xeon).", "pydefect, finite-size charge corrections, 20 runs: 2 to 3 s each on 4 vCPUs, summing to 45 s.", "Its runs, timed or not, include those on the perfect crystal, and the semilocal search for the defect's structures."]}}